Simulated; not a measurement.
{"formula": "Y2Fe5B4", "space_group": "Fmmm", "property": "plasma frequency and Fermi velocity", "method": {"name": "r²SCAN", "program": "The DFT code and BoltzTraP2 26.3.1", "known_error": "In our tests on 28 metals, its plasma frequencies missed the measured ones by 13% in the median and were mostly too high, most of all in the magnets Fe and FeSn, at 1.7 and 2.6 times the measured."}, "notes": ["BoltzTraP2 interpolated the bands from 280 irreducible k-points. The sums over the Fermi surface are at 300 K, without spin–orbit coupling. The plasma frequency is Drude's, unscreened. All electrons are taken to have one mean free path λ, which isn't calculated. Correlations that make electrons heavier are left out.", "These are the figures of the magnetic order that is given, and can change much with that order.", "The remaining notes are on the crystal's structure and ground state.", "r²SCAN puts the magnetic metals Cr, Fe and Co too low in energy beside many of their compounds, so one that has been made can seem unstable, most of all where that element is among its competing phases.", "r²SCAN can give a metal moments that are too large, or that the real one lacks, and can choose the wrong order."], "caution": "The crystal's structure or ground state is in some doubt; see the notes after the results.", "structure": {"cell": {"a": 5.105, "b": 9.426, "c": 10.877}, "sites": [["Y", "8i", 0, 0, 0.3504], ["Fe", "4a", 0, 0, 0], ["Fe", "8e", 0.25, 0.25, 0], ["Fe", "8f", 0.25, 0.25, 0.25], ["B", "16m", 0, 0.1577, 0.1356]], "relaxed_in": "r²SCAN", "starting_structure": "a calculated one from the Open Quantum Materials Database"}, "values": {"plasma_frequency_eV": 2.41, "rms_fermi_velocity_1e5_m_per_s": 3.1, "resistivity_times_mean_free_path_1e-16_ohm_m2": 28.1, "lowest_plasma_frequency_eV": 1.97, "highest_plasma_frequency_eV": 2.76, "resistivity_times_mean_free_path_along_best_axis_1e-16_ohm_m2": 21.8, "resistivity_times_mean_free_path_along_worst_axis_1e-16_ohm_m2": 38.2, "spin_polarisation_of_current_percent": 4}, "ground_state": {"method": "r²SCAN", "program": "dft", "energy_above_hull_meV_per_atom": 55, "magnetic_order": "ferrimagnetic", "kind_of_order_is_decided_in_this_method": false}, "notes_on_the_results": {"notes": ["The plasma frequency is 2.76 eV along b, 2.43 along a and 1.97 along c, with a root mean square of 2.41.", "The resistivity times λ is 21.8 × 10⁻¹⁶ Ω m² along b, 28.7 along a and 38.2 along c, with a harmonic mean of 28.1.", "The mean plasma frequency is 1.73 eV for the majority spin and 1.67 eV for the minority spin, which add in squares. In these sums the two spins have 0.12 and 0.16 states per eV and atom, with root-mean-square velocities of 3.39 and 2.85 × 10⁵ m/s. With one relaxation time, the current's spin polarisation is 4%, in favour of the majority spin.", "The remaining notes are on the crystal's structure and ground state.", "The magnetic order is undecided, since the lowest states are too close to rank with confidence."]}, "run_times": {"this_property": ["r²SCAN single point with band energies, 3 runs (11 atoms, 768 k-points, spin-polarised): from 16 s (bands at 320 k-points) to 33 s (bands at 280 k-points) on 16 vCPUs (AMD EPYC), summing to 69 s.", "BoltzTraP2, band interpolation and Boltzmann transport, 2 runs (11 atoms, 12 bands): 6 s (115 irreducible k-points) and 7 s (280 irreducible k-points) on 4 vCPUs (AMD EPYC).", "Together these used 19 vCPU-minutes."]}}